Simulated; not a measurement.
{"formula": "NbRuRhSn", "space_group": "I-4m2", "property": "Mössbauer parameters", "of": {"nucleus": "99Ru"}, "method": {"name": "r²SCAN", "program": "dft", "known_error": "In our tests its isomer shifts missed 11 measured ones by 0.06 mm/s on average, of a range of 1.9."}, "notes": ["The parameters are for atoms at rest. Velocities are for the γ ray of 89.4 keV. The coupling is eQVzz, for the excited level's tabulated quadrupole moment Q of +231 mb (Stone, IAEA, INDC(NDS)-0833, 2021).", "The isomer shift is against Ru metal, from the density at the nucleus by a straight line that is fitted to the measured shifts of 11 sites. Four of those are complex ions, which we calculated in salts of our own choice. We haven't compared this nucleus's calculated couplings with measured ones.", "Spin–orbit coupling is left out, which can move the gradients at and beside Sn. In our tests it moved some heavy elements' by next to nothing, and Bi's in Bi₂Se₃ by over half."], "structure": {"cell": {"a": 4.17, "c": 7.396}, "sites": [["Nb", "2a", 0, 0, 0], ["Ru", "2c", 0, 0.5, 0.25], ["Rh", "2d", 0, 0.5, 0.75], ["Sn", "2b", 0, 0, 0.5]], "relaxed_in": "r²SCAN", "starting_structure": "a calculated one from the Alexandria database"}, "values": {"sites": {"Ru": {"isomer_shift_mm_per_s": -0.42, "quadrupole_coupling_mm_per_s": -0.23, "Vzz_1e21_V_per_m2": -2.99, "asymmetry": 0, "Vzz_axis": "along c"}}}, "ground_state": {"method": "r²SCAN", "program": "dft", "energy_above_hull_meV_per_atom": 41, "magnetic_order": "none"}, "notes_on_the_results": {"notes": ["By Löwdin's projections, Ru's d orbitals hold 7.48 electrons, and dxy + dx²−y² − (dxz + dyz)/2 − dz² is −0.10, with z along the axis of Vzz. These counts move charge from anions to cations, so they compare only between sites with like neighbours, and to about 0.03 electron. A positive imbalance makes Vzz more positive, but uneven p orbitals, which aren't counted, often outweigh it."]}, "run_times": {"this_property": ["r²SCAN single point with electric field gradients (4 atoms, 16,000 k-points): 25 s on 16 vCPUs (AMD EPYC).", "r²SCAN single point with electric field gradients (4 atoms, 6,400 k-points): 35 s on 4 vCPUs (AMD EPYC).", "r²SCAN single point (4 atoms, 3,456 k-points): 32 s on 4 vCPUs (AMD EPYC).", "Together these used 11 vCPU-minutes."]}}